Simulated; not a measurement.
{"formula": "Cs5I3Br2", "space_group": "C2/m", "property": "effective masses", "method": {"name": "r²SCAN+rVV10 without spin–orbit coupling or phonons, as the bare bands' conductivity masses, averaged over each edge's carriers at 300 K", "program": "The DFT code and BoltzTraP2 26.3.1", "known_error": "We have no test on bands as narrow as its holes', whose masses depend strongly on the functional, and whose real carriers often hop as small polarons, while in our tests the electrons' masses of 12 semiconductors were 8% off HSE06's."}, "notes": ["A carrier's mass is the harmonic mean over directions.", "The distance to the next band is the least at one k-point, among the states within 0.1 eV of the edge.", "Spin–orbit coupling on its heavy atoms can change the masses markedly.", "The remaining notes are on the crystal's structure and ground state.", "The gap of a halide in r²SCAN+rVV10 is typically 25 to 35% too narrow, by our tests.", "With spin–orbit coupling a gap in r²SCAN+rVV10 is usually too narrow, so it needn't be nearer the real one than the gap without."], "structure": {"cell": {"a": 17.534, "b": 5.305, "c": 12.946, "beta": 119.46}, "sites": [["Cs", "2a", 0, 0, 0], ["Cs", "4i", 0.1949, 0, 0.8166], ["Cs", "4i", 0.4036, 0, 0.6122], ["I", "2c", 0, 0, 0.5], ["I", "4i", 0.2085, 0, 0.2973], ["Br", "4i", 0.4027, 0, 0.0937]], "relaxed_in": "r²SCAN+rVV10", "starting_structure": "a calculated one from the Alexandria database"}, "values": {"electron_mass_mₑ": 0.37, "electron_masses_by_direction_mₑ": {"at 5° from c": 0.37, "across that direction": 0.38}, "electron_density_of_states_mass_mₑ": 0.37, "effective_density_of_conduction_states_at_300_K_per_cm3": 5.6e+18, "conduction_bottom_at": "Γ", "distance_to_the_next_conduction_band_eV": 0.76, "hole_mass_mₑ": 4.2, "hole_masses_by_direction_mₑ": {"along b": 2.8, "at 7° from a": 3.4, "at 7° from the normal to the ab plane": 17}, "hole_density_of_states_mass_mₑ": 5.7, "effective_density_of_valence_states_at_300_K_per_cm3": 3.4e+20, "valence_top_at": "Γ", "distance_to_the_next_valence_band_eV": 0.0}, "ground_state": {"method": "r²SCAN+rVV10", "program": "dft", "energy_above_hull_meV_per_atom": 46, "magnetic_order": "none"}, "run_times": {"this_property": ["r²SCAN+rVV10 single point with band energies, 6 runs (10 atoms, 24 k-points): from 10 s (bands at 35 k-points) to 49 s (bands at 320 k-points) on 16 vCPUs (Intel Xeon), summing to 2.6 min.", "BoltzTraP2, band interpolation and Boltzmann transport (10 atoms, 10 bands, 560 irreducible k-points): 12 s on 4 vCPUs (AMD EPYC).", "Together these used 43 vCPU-minutes."]}}